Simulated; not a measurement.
{"formula": "NpOCl2", "space_group": "Immm", "property": "magnetic ground state among collinear orders", "method": {"name": "r²SCAN+rVV10", "program": "dft", "known_error": "On compounds of Ce, Yb and the actinides in our tests, it told rightly whether a magnet has a net moment or is an antiferromagnet in 29 of 41, and gave moments to 30 of 43 that have no magnetic order."}, "notes": ["The moments are spins alone, and a site's is that within a sphere whose radius is about 0.4 of its atom's shortest bond.", "The values with spin–orbit coupling rest on a further run, with no atom moved and the spins started along c. All the others leave it out. A small change in an actinide's spin doesn't show that the coupling matters little.", "A partly filled 5f shell has several states in r²SCAN, and a calculation can end in one that is up to 0.1 eV per atom above the lowest, with another gap and another ranking of the magnetic orders. An order of the 5f electrons can distort a crystal far more here than it really does: in our tests it strained a cubic one by 3.5%.", "The moments on neptunium are the spins alone, without the orbital moment, which opposes the spin and is usually as large or larger. The real moments on neptunium, and their order, may be quite different, or they may vanish.", "r²SCAN puts the filled 5f levels of neptunium too high and the empty ones too low, so the real gap may be much wider than r²SCAN's, as it was by 1.5 to 2 eV in our tests of three dioxides.", "With spin–orbit coupling a gap in r²SCAN+rVV10 is usually too narrow, so it needn't be nearer the real one than the gap without."], "caution": "Some of these results are doubtful; see the notes after them.", "values": {"magnetic_order": "antiferromagnetic", "kind_of_order_is_decided_in_this_method": false, "net_moment_μB_per_formula_unit": 0.0, "site_moments_μB": {"Np": [2.47, -2.47]}, "with_spin_orbit": {"sizes_of_spin_moments_μB": {"Np": 2.32}}, "without_it_on_the_same_k_points": {"sizes_of_spin_moments_μB": {"Np": 2.47}}, "list_of_orders_from_another_structure_or_filling": [{"order": "the ground state's order (spins opposed in all of the Np–Np pairs at 4.11 Å, none at 4.26 Å and half at 6.18 Å)", "energy_meV_per_magnetic_atom": -306}, {"order": "spins opposed in all of the Np–Np pairs at 4.11 Å, all at 4.26 Å and half at 6.18 Å", "energy_meV_per_magnetic_atom": -207}, {"order": "parallel spins", "energy_meV_per_magnetic_atom": 0}, {"order": "spins opposed in none of the Np–Np pairs at 4.11 Å, none at 4.26 Å and all at 6.18 Å", "energy_meV_per_magnetic_atom": 0.3}]}, "structure": {"cell": {"a": 4.12, "b": 4.237, "c": 10.906}, "sites": [["Np", "2a", 0, 0, 0], ["O", "2b", 0, 0.5, 0.5], ["Cl", "4j", 0.5, 0, 0.3408]], "relaxed_in": "r²SCAN+rVV10", "starting_structure": "a calculated one from the Open Quantum Materials Database"}, "ground_state": {"method": "r²SCAN+rVV10", "program": "dft", "energy_above_hull_meV_per_atom": 70}, "notes_on_the_results": {"notes": ["By their coarse meshes of k-points, the list's energies can be several meV off.", "The runs in the list of orders had another structure, spin state or filling of the orbitals than the ground state, so their energies don't measure the coupling of its spins.", "The crystal's relaxation began in space group C2/m with 4 atoms in the primitive cell, and ended within 0.03 Å of the higher symmetry of space group Immm.", "The crystal lies 70 meV per atom above another structure of this formula, one built by analogy with a form of PaOCl₂, in space group Pbam.", "Spins are opposed in all of the Np–Np pairs at 4.12 Å and in none at 4.24 Å. The spins form alternating (101) layers, 3.9 Å apart. The pairs that O bridges at over 140° are Np–O–Np at 4.12 Å (180°), all opposed.", "This is the lowest state found from ten collinear starts. The list's distances and energies, per Np, are from rougher runs with fewer k-points, on the structure relaxed from parallel spins. With the two compared states relaxed and with the full k-points, this state lies 307 meV per Np below parallel spins. The list leaves out further states, from +37 up.", "Its orders lie further apart than couplings of spins could put them, mostly by their fillings of the 5f orbitals, so the order is in doubt."]}}